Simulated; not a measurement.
{"property": "core-level binding energies and their shifts (XPS)", "surface": "bare Ru(0001)", "species": "SiMe3(OEt) (ethoxytrimethylsilane), after a reaction on the surface. It is split into C4H11OSi (bonded to the surface's Ru) and CH3 (bonded to the surface's Ru). Within the adsorbate 1 Si–C bond opened.", "structure_from": "r²SCAN+rVV10 in our DFT code relaxed it, after a search with a learned potential. That search was for the whole adsorbate and met this product on the way, so other products may lie lower, and the barrier to it wasn't calculated. In that functional it lies at -1.82 eV from the clean slab and the free adsorbate.", "series": ["Core levels of the products of the adsorption of trimethylsilyl compounds, Me3SiX, on bare Ru(0001), changing the group X", "Core levels of the products of the adsorption of SiMe3(OEt) on the close-packed faces of bare metals, changing the metal", "Core levels of the products of the adsorption of SiMe3(OEt) on the metals, nitrides and oxides that meet in selective deposition, changing the surface", "Core levels of the products of the adsorption of SiMe3(OEt) on Ru(0001), changing how the surface is ended"], "slab": "The slab was cut from the bulk crystal, with 4 atomic layers. The lowest 2 are held at the bulk's places. Here its cell has 64 Ru, Si, 5 C, 14 H and O in all, on 1.01 nm², which makes 0.99 of the added species per nm².", "definition": "A binding energy is the energy that takes one electron out of that atom's core shell, with the other electrons relaxed and the nuclei held, as in the main line of an X-ray photoelectron spectrum (XPS). It counts from the Fermi level. For a shift from a gas, the clean face's work function is added. A shift is this line less the other, so that a positive one is a higher binding energy. Its initial-state part is the change in the depth of the shell's Kohn–Sham level without a hole, and its final-state part is the rest, which is negative where the hole is better screened. Satellites, multiplets and vibrations are left out.", "method": "Plane-wave PAW DFT in VASP 6.6.1, in r²SCAN, RPBE and PBEsol, all on that one structure, with a cutoff of 450 eV, real-space projectors, Gaussian smearing of 0.15 eV, a shifted 3×3 mesh, and the Coulomb kernel cut off across the vacuum. The PAW files are Ru, Si_GW, C, H and O. Each energy is the difference of two self-consistent total energies, with and without the hole (ΔSCF). The hole is spherical and has no spin, and the rest of the core is frozen. The runs have no spin. The electron goes to the Fermi level. Our own classical correction, for a charge and its mirror image with the calculated dipole, takes out the repulsion of the hole's periodic images. Charges are Bader's, from critic2, and count the hole's own. They're only a rough guide to a shift, since a hole makes its atom's basin swell, and the border between two atoms of one element moves easily. So a species' gain of Bader electrons overstates what the hole draws from the slab, most of all where its atom is bonded to the surface. A bond here is a distance within about 0.4 Å of the sum of two covalent radii. For H that is 0.3 Å, so a line's fragment may be named without an H that bridges to the surface.", "scale": "The calculation gives only differences, so each functional is made to match one measured line of each element, which no shift depends on: Si 2p3/2 at 107.1 eV in SiH4 gas (our estimate from the 107.3 eV that Ozaki et al., 2016 give for Si 2p, which we take for the doublet's centre); C 1s at 290.84 eV in CH4 gas (as given by Wang and Chong, 2025); O 1s at 539.9 eV in H2O gas (as given by Ozaki et al., 2016); Ru 3d5/2 at 280 eV from the Fermi level in ruthenium (as given by the X-Ray Data Booklet).", "known_errors": "Our lab check was on faces of metals, clean and with atoms or small molecules. r²SCAN missed 19 measured shifts of the substrate's own top atoms by 0.07 eV on average, or 20% of their mean size (RPBE by 0.06 eV and PBEsol by 0.06 eV), and by 0.1 at most, and had the right sign in 15 of the 15 of 0.2 eV or more. It missed 34 binding energies by 0.20 eV on average, or 0.05% (RPBE by 0.26 eV and PBEsol by 0.27 eV), and by 0.7 at most. In a change of those from one species or surface to another it missed by 0.29 eV, or 23% of the changes' mean size. That met our own marks. It had no case like this one, with such a species on this sort of substrate, so these values' errors may be larger. On the molecules by which we chose the PAW files, r²SCAN's shifts differed on average from those of all-electron PySCF, whose whole core relaxes, by 0.18 eV for Si (7%; 6 molecules; 0.11 eV in the final-state part alone), 0.05 eV for C (1%; 10 molecules; 0.03 eV in the final-state part alone), 0.03 eV for O (2%; 8 molecules; 0.05 eV in the final-state part alone) and 0.34 eV for Ru (5%; 3 molecules; 0.07 eV in the final-state part alone). In tests on Al, Cu or Ru, a line moved by 0.02 eV on average and 0.07 at most with the holes twice as far apart, at the same coverage (6 holes, in PBEsol); by 0.01 eV on average and 0.02 at most with a finer k-mesh (6 holes, in PBEsol); by 0.04 eV on average and 0.14 at most with a cutoff of 600 eV and exact projectors (6 holes, in r²SCAN). At the top of a tall species the holes' distance moved one by 0.11 eV. No thicker slab of a metal was tested. No shift of a surface species from a free molecule was checked against measurements, and such a one also has the error of the face's vacuum level. The lines are for this coverage, and include the field of the species in the other cells. In three PBEsol tests outside metals, a quarter of the coverage moved a line by 0.14 to 0.37 eV, or 14 to 27% of the species' change to the vacuum level. A line also depends on its structure: bonds 0.02 Å shorter moved one molecule's Hf 4f by 0.22 eV.", "substrate": {"about": "Its own lines are of a hole in a supercell of 96 atoms of the bulk crystal, at the slab's calculated lattice. The scales' crystals have lattices of their own, so even a pure metal's line can differ a little from the one that sets its scale.", "binding_energy_eV": {"Ru 3d5/2": {"r²SCAN": 279.99, "RPBE": 280.0, "PBEsol": 279.99}}, "clean_face's_work_function_eV": {"r²SCAN": 5.05, "RPBE": 4.87, "PBEsol": 5.17}, "work_function_with_the_species_in_r²SCAN_eV": 4.22}, "lines": [{"line": "Si 2p3/2", "atom": "Si1", "which_is": "Si in C4H11OSi, bonded to O and 2 C, and to 2 Ru of the surface", "atoms_like_it_with_itself": 1, "bond_lengths_ang": {"O": [1.69], "C": [1.88, 1.91], "surface Ru": [2.4, 2.89]}, "height_over_the_clean_face's_outermost_heavy_atom_ang": 2.3, "binding_energy_eV": {"r²SCAN": 99.87, "RPBE": 99.89, "PBEsol": 99.9}, "shifts": [{"from": "free SiMe3(OEt)'s Si bonded to O and 3 C", "eV": {"r²SCAN": -1.33, "RPBE": -1.39, "PBEsol": -1.15}, "initial-state_part_in_r²SCAN_eV": 1.42, "final-state_part_in_r²SCAN_eV": -2.75}], "in_r²SCAN": {"bader_charge_without_and_with_the_hole_e": [2.27, 1.53], "species'_gain_of_bader_electrons_with_the_hole": 1.04, "correction_for_the_hole's_images_already_included_eV": -0.02}}, {"line": "C 1s", "atom": "C2", "which_is": "C in CH3, bonded to 3 H, and to 3 Ru of the surface", "atoms_like_it_with_itself": 1, "bond_lengths_ang": {"H": [1.11, 1.12, 1.12], "surface Ru": [2.27, 2.28, 2.3]}, "height_over_the_clean_face's_outermost_heavy_atom_ang": 1.7, "binding_energy_eV": {"r²SCAN": 284.07, "RPBE": 284.14, "PBEsol": 284.2}, "shifts": [{"from": "free SiMe3(OEt)'s C bonded to 3 H and Si", "eV": {"r²SCAN": -0.65, "RPBE": -0.72, "PBEsol": -0.44}, "initial-state_part_in_r²SCAN_eV": 2.7, "final-state_part_in_r²SCAN_eV": -3.35}], "in_r²SCAN": {"bader_charge_without_and_with_the_hole_e": [-0.42, -1.22], "species'_gain_of_bader_electrons_with_the_hole": 0.74, "correction_for_the_hole's_images_already_included_eV": 0.0}}, {"line": "O 1s", "atom": "O3", "which_is": "O in C4H11OSi, bonded to C and Si", "atoms_like_it_with_itself": 1, "bond_lengths_ang": {"C": [1.39], "Si": [1.69]}, "height_over_the_clean_face's_outermost_heavy_atom_ang": 3.2, "binding_energy_eV": {"r²SCAN": 531.3, "RPBE": 531.26, "PBEsol": 531.36}, "shifts": [{"from": "free SiMe3(OEt)'s O bonded to C and Si", "eV": {"r²SCAN": -0.99, "RPBE": -1.12, "PBEsol": -0.9}, "initial-state_part_in_r²SCAN_eV": 1.36, "final-state_part_in_r²SCAN_eV": -2.35}], "in_r²SCAN": {"bader_charge_without_and_with_the_hole_e": [-1.37, -0.81], "species'_gain_of_bader_electrons_with_the_hole": 0.68, "correction_for_the_hole's_images_already_included_eV": -0.05}}, {"line": "C 1s", "atom": "C4", "which_is": "C in C4H11OSi, bonded to 3 H and Si, and to Ru of the surface", "atoms_like_it_with_itself": 1, "bond_lengths_ang": {"H": [1.09, 1.09, 1.13], "Si": [1.91], "surface Ru": [2.59]}, "height_over_the_clean_face's_outermost_heavy_atom_ang": 2.6, "binding_energy_eV": {"r²SCAN": 283.55, "RPBE": 283.59, "PBEsol": 283.59}, "shifts": [{"from": "free SiMe3(OEt)'s C bonded to 3 H and Si", "eV": {"r²SCAN": -1.16, "RPBE": -1.27, "PBEsol": -1.05}, "initial-state_part_in_r²SCAN_eV": 1.63, "final-state_part_in_r²SCAN_eV": -2.79}], "in_r²SCAN": {"bader_charge_without_and_with_the_hole_e": [-0.76, -1.37], "species'_gain_of_bader_electrons_with_the_hole": 0.63, "correction_for_the_hole's_images_already_included_eV": -0.03}}, {"line": "C 1s", "atom": "C5", "which_is": "C in C4H11OSi, bonded to 2 H, O and C", "atoms_like_it_with_itself": 1, "bond_lengths_ang": {"H": [1.1, 1.14], "O": [1.39], "C": [1.51]}, "height_over_the_clean_face's_outermost_heavy_atom_ang": 3.0, "binding_energy_eV": {"r²SCAN": 285.72, "RPBE": 285.65, "PBEsol": 285.64}, "shifts": [{"from": "free SiMe3(OEt)'s C bonded to 2 H, O and C", "eV": {"r²SCAN": -1.27, "RPBE": -1.4, "PBEsol": -1.21}, "initial-state_part_in_r²SCAN_eV": 1.43, "final-state_part_in_r²SCAN_eV": -2.7}], "in_r²SCAN": {"bader_charge_without_and_with_the_hole_e": [0.57, -0.54], "species'_gain_of_bader_electrons_with_the_hole": 0.56, "correction_for_the_hole's_images_already_included_eV": -0.05}}, {"line": "C 1s", "atom": "C6", "which_is": "C in C4H11OSi, bonded to 3 H and Si", "atoms_like_it_with_itself": 1, "bond_lengths_ang": {"H": [1.09, 1.1, 1.1], "Si": [1.88]}, "height_over_the_clean_face's_outermost_heavy_atom_ang": 3.2, "binding_energy_eV": {"r²SCAN": 283.4, "RPBE": 283.44, "PBEsol": 283.4}, "shifts": [{"from": "free SiMe3(OEt)'s C bonded to 3 H and Si", "eV": {"r²SCAN": -1.32, "RPBE": -1.42, "PBEsol": -1.24}, "initial-state_part_in_r²SCAN_eV": 0.99, "final-state_part_in_r²SCAN_eV": -2.31}], "in_r²SCAN": {"bader_charge_without_and_with_the_hole_e": [-0.75, -1.4], "species'_gain_of_bader_electrons_with_the_hole": 0.6, "correction_for_the_hole's_images_already_included_eV": -0.06}}, {"line": "C 1s", "atom": "C7", "which_is": "C in C4H11OSi, bonded to 3 H and C", "atoms_like_it_with_itself": 1, "bond_lengths_ang": {"H": [1.09, 1.09, 1.09], "C": [1.51]}, "height_over_the_clean_face's_outermost_heavy_atom_ang": 4.1, "doubt": "With a hole in every cell the work function is under 2 eV, so the species probably draws too many electrons. In one such test, putting the holes twice as far apart cut those by 30%, and the line by 0.11 eV. The hole draws much of an electron from the slab, although it lies over 4 Å above the surface. That state may be weak in a spectrum, whose main line would then lie higher.", "binding_energy_eV": {"r²SCAN": 284.88, "RPBE": 284.91, "PBEsol": 284.82}, "shifts": [{"from": "free SiMe3(OEt)'s C bonded to 3 H and C", "eV": {"r²SCAN": -0.59, "RPBE": -0.7, "PBEsol": -0.54}, "initial-state_part_in_r²SCAN_eV": 1.14, "final-state_part_in_r²SCAN_eV": -1.73}], "in_r²SCAN": {"bader_charge_without_and_with_the_hole_e": [-0.01, -1.1], "species'_gain_of_bader_electrons_with_the_hole": 0.53, "correction_for_the_hole's_images_already_included_eV": -0.2}}, {"line": "Ru 3d5/2", "atom": "Ru8", "which_is": "surface Ru bonded to H and 9 Ru, and to C and Si of the species", "atoms_like_it_with_itself": 1, "bond_lengths_ang": {"H": [2.02], "Ru": "2.61 to 2.74", "species C": [2.59], "species Si": [2.89]}, "height_over_the_clean_face's_outermost_heavy_atom_ang": 0.1, "binding_energy_eV": {"r²SCAN": 279.76, "RPBE": 279.77, "PBEsol": 279.8}, "shifts": [{"from": "the substrate's own line", "eV": {"r²SCAN": -0.23, "RPBE": -0.23, "PBEsol": -0.19}, "initial-state_part_in_r²SCAN_eV": -0.18, "final-state_part_in_r²SCAN_eV": -0.05}], "in_r²SCAN": {"bader_charge_without_and_with_the_hole_e": [0.03, -0.23], "correction_for_the_hole's_images_already_included_eV": 0.0}}, {"line": "Ru 3d5/2", "atom": "Ru9", "which_is": "surface Ru bonded to H and 9 Ru", "atoms_like_it_with_itself": 1, "bond_lengths_ang": {"H": [2.05], "Ru": "2.57 to 2.73"}, "height_over_the_clean_face's_outermost_heavy_atom_ang": 0.0, "binding_energy_eV": {"r²SCAN": 279.69, "RPBE": 279.69, "PBEsol": 279.72}, "shifts": [{"from": "the substrate's own line", "eV": {"r²SCAN": -0.3, "RPBE": -0.3, "PBEsol": -0.27}, "initial-state_part_in_r²SCAN_eV": -0.25, "final-state_part_in_r²SCAN_eV": -0.05}], "in_r²SCAN": {"bader_charge_without_and_with_the_hole_e": [-0.01, -0.29], "correction_for_the_hole's_images_already_included_eV": 0.0}}, {"line": "Ru 3d5/2", "atom": "Ru10", "which_is": "surface Ru bonded to 9 Ru, and to C of the species", "atoms_like_it_with_itself": 3, "bond_lengths_ang": {"Ru": "2.60 to 2.73", "species C": [2.28]}, "height_over_the_clean_face's_outermost_heavy_atom_ang": 0.0, "binding_energy_eV": {"r²SCAN": 279.73, "RPBE": 279.74, "PBEsol": 279.75}, "shifts": [{"from": "the substrate's own line", "eV": {"r²SCAN": -0.27, "RPBE": -0.26, "PBEsol": -0.24}, "initial-state_part_in_r²SCAN_eV": -0.22, "final-state_part_in_r²SCAN_eV": -0.05}], "in_r²SCAN": {"bader_charge_without_and_with_the_hole_e": [0.06, -0.23], "correction_for_the_hole's_images_already_included_eV": 0.0}}, {"line": "Ru 3d5/2", "atom": "Ru11", "which_is": "surface Ru bonded to 9 Ru, and to Si of the species", "atoms_like_it_with_itself": 1, "bond_lengths_ang": {"Ru": "2.56 to 2.73", "species Si": [2.4]}, "height_over_the_clean_face's_outermost_heavy_atom_ang": 0.0, "binding_energy_eV": {"r²SCAN": 279.58, "RPBE": 279.59, "PBEsol": 279.59}, "shifts": [{"from": "the substrate's own line", "eV": {"r²SCAN": -0.41, "RPBE": -0.4, "PBEsol": -0.41}, "initial-state_part_in_r²SCAN_eV": -0.43, "final-state_part_in_r²SCAN_eV": 0.02}], "in_r²SCAN": {"bader_charge_without_and_with_the_hole_e": [-0.33, -0.61], "correction_for_the_hole's_images_already_included_eV": 0.0}}], "agreement_of_the_functionals": {"shifts_whose_sign_they_agree_on": 11, "shifts_whose_sign_they_disagree_on": 0, "their_mean_span": "0.15 eV, or 19% of the shifts' mean size"}, "clean_face's_top_atoms'_binding_energies_in_r²SCAN_eV": ["Ru bonded to 9 Ru, 0.0 Å deep: 279.65", "Ru bonded to 12 Ru, 2.0 Å deep: 280.16"], "structure": {"about": "In Å, with z along the outward normal. The atoms with lines are numbered, and the rest of the species and the slab's nearest atoms follow.", "cell_ang": [[10.788, 0.0, 0.0], [-5.394, 9.343, 0.0], [0.0, 0.0, 22.0]], "atoms": ["Si1 0.00 0.00 0.00", "C2 3.25 2.49 -0.55", "O3 1.42 0.13 0.91", "C4 -0.79 1.70 0.39", "C5 2.51 -0.72 0.77", "C6 -1.08 -1.22 0.94", "C7 3.52 -0.51 1.87", "Ru8 -0.84 1.69 -2.19", "Ru9 3.21 -0.67 -2.25", "Ru10 3.22 4.03 -2.22", "Ru11 0.51 -0.64 -2.26", "H -1.02 2.50 -0.36", "H -1.73 1.54 0.92", "H -0.07 2.21 1.05", "H -1.13 -0.94 2.00", "H -0.68 -2.24 0.87", "H -2.10 -1.24 0.54", "H 2.41 1.97 -0.04", "H 4.18 1.99 -0.16", "H 3.28 3.53 -0.14", "H 3.83 0.54 1.91", "H 3.09 -0.78 2.83", "H 4.40 -1.13 1.69", "H 3.04 -0.49 -0.21", "H 2.21 -1.78 0.69", "Ru 4.57 1.70 -2.22", "Ru 1.91 1.71 -2.24", "Ru -0.83 0.14 -4.31", "Ru 3.22 -2.20 -4.31", "Ru 1.87 0.14 -4.32", "Ru 4.58 0.14 -4.30", "Ru 1.87 4.81 -4.30", "Ru 4.56 4.81 -4.31", "Ru 0.52 -2.21 -4.33", "Ru -2.17 2.47 -4.30", "Ru 3.22 2.47 -4.33", "Ru 0.52 2.47 -4.30", "Ru 1.86 -2.98 -2.27", "Ru 4.57 -2.99 -2.26", "Ru 0.51 4.07 -2.27", "Ru 4.57 6.36 -2.27", "Ru 1.86 6.37 -2.27", "Ru -3.54 1.69 -2.26", "Ru 5.93 -0.64 -2.26", "Ru -2.21 -0.66 -2.25", "Ru 5.95 4.05 -2.27", "Ru -2.20 4.06 -2.26"]}, "run_times": ["the ground state of a slab in VASP, in PBEsol and then RPBE and then r²SCAN (85 atoms): 2,865 s on 16 vCPUs (AMD EPYC).", "a core hole of a slab in VASP, in PBEsol and then RPBE and then r²SCAN, 11 runs (85 atoms): 1,151 to 2,545 s each on 16 vCPUs (AMD EPYC, Intel Xeon)."]}